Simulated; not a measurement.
{"material": "amorphous Ta₆₆Nb₂₃Ti₁₁ oxide", "family": "optical oxide films and glasses", "design": {"base": "Ta", "second": "Nb", "second_percent": 23, "third": "Ti", "third_percent": 11, "fourth": null, "fourth_percent": 0}, "nominal_atomic_percent": {"Nb": 6.68, "O": 70.97, "Ta": 19.16, "Ti": 3.19}, "method": "One cell of this glass, which learned potentials quenched from the melt and DFT then relaxed. One cell's values scatter about the glass's. Springs kept the hot anions from pairing. So fast a quench leaves more disorder than a real glass has, and the composition may really crystallise or unmix. VASP then calculated the cells in r²SCAN+rVV10 at one k-point, without spin. A cell counts as relaxed if no force is over 0.15 eV/Å. A learned potential proposes how the ions follow a strain or a field, and directions in which it slides are pinned. That can leave one cell's modulus a fifth too high. The moduli are Voigt's averages, an upper bound. Neighbours are counted within 1.32 times the cation's usual distance to its three nearest anions, and their means are over the cations. The mean bond length averages each kind of bond's median. The formation energy is from the elements' crystals and molecules, whose runs had their own cutoff and k-meshes, with no correction. The electrons' responses are plain r²SCAN's. The spectrum is of independent electrons on a finer mesh, with the empty bands raised by HSE06's shift. Tauc's line is fitted where α is 30,000 to 200,000 per cm, and no gap is given where it ends well below the cells' lowest transitions. The index is at 633 nm, from ε∞ in a finite field, with that spectrum's dispersion.", "check_against_measurements": {"summary": "Against measurements on dense films and bulk glasses of oxides and oxynitrides, this method's mean error, and its root-mean-square error in a change, were: density 1% low and 5% (45 cases); Young's modulus 18% low and 21% (29 cases); index 1% high and 3% (34 cases); dielectric constant κ 3% low and 37% (76 cases); Tauc gap 13% low and 23% (31 cases, and 1 with no value). Over amorphous materials of all sorts, they were 1% high and 2% for 50 bond lengths, and 1% high and 13% for 53 coordination numbers. No formation energy or thermal conductivity was compared.", "properties": {"density": {"bar": "met", "least_change_taken_as_resolved": "12%"}, "Young's modulus": {"bar": "missed, with an error in a change of 21% (23% among films), against a bar of 11% and 64% for predicting no change", "least_change_taken_as_resolved": "26%"}, "refractive index": {"bar": "missed, with an error in a change of 4.1% among films, against a bar of 3.5% and 19% for predicting no change", "least_change_taken_as_resolved": "7%"}, "dielectric constant κ": {"bar": "missed, with an error in a change of 37% (45% among films), against a bar of 15% and 90% for predicting no change", "least_change_taken_as_resolved": "57%"}, "Tauc gap": {"bar": "missed, with an error in a change of 23%, against a bar of 9% and 39% for predicting no change", "least_change_taken_as_resolved": "26%"}, "mean bond length": {"bar": "missed, with an error in a change of 2.7% among films, against a bar of 2% and 22% for predicting no change", "least_change_taken_as_resolved": "4%"}, "mean coordination number": {"bar": "missed, with an error in a change of 13% (15% among films), against a bar of 10% and 69% for predicting no change", "least_change_taken_as_resolved": "17%"}}}, "atoms_in_the_cell": {"Nb": 7, "O": 71, "Ta": 19, "Ti": 3}, "density_g_per_cm3": 6.465, "youngs_modulus_gpa": 104.472, "mean_coordination": 5.517, "mean_bond_length_angstrom": 1.952, "formation_energy_ev_per_atom": -3.011, "bulk_modulus_gpa": 77.347, "shear_modulus_gpa": 40.973, "failures": [], "structure_from_the_learned_potential": {"cubic_cell_side_angstrom": 11.202, "positions_angstrom": {"Nb": [[9.89, 1.836, 6.361], [0.413, 2.986, 3.83], [1.237, 5.892, 1.523], [7.486, 10.044, 6.937], [4.989, 4.127, 10.239], [3.342, 8.688, 3.847], [4.739, 1.493, 7.884]], "O": [[4.574, 10.991, 9.393], [10.358, 1.158, 4.473], [9.034, 8.766, 7.356], [2.918, 1.308, 8.215], [6.882, 5.354, 2.87], [0.807, 9.032, 8.337], [10.173, 5.988, 7.074], [3.805, 8.061, 8.299], [6.528, 1.816, 4.284], [9.844, 2.045, 8.201], [3.171, 9.712, 1.981], [11.079, 3.402, 5.778], [7.274, 10.615, 8.747], [2.816, 7.91, 5.437], [9.188, 4.372, 3.707], [1.797, 1.944, 4.48], [5.066, 4.637, 0.857], [4.783, 6.194, 6.532], [7.82, 10.124, 0.025], [2.017, 10.082, 10.641], [0.924, 4.119, 8.306], [2.511, 4.551, 5.931], [1.018, 4.882, 0.049], [6.079, 0.47, 6.852], [8.411, 0.106, 2.529], [4.921, 5.649, 9.212], [1.427, 7.527, 0.513], [9.154, 7.222, 4.15], [6.231, 8.655, 7.004], [10.739, 6.574, 2.391], [2.145, 10.387, 4.359], [3.068, 5.856, 1.821], [9.291, 5.281, 9.362], [5.393, 2.368, 9.373], [6.958, 4.213, 10.343], [10.626, 9.145, 0.801], [9.861, 0.617, 0.626], [0.435, 0.374, 6.671], [8.192, 7.478, 1.459], [6.091, 8.25, 9.652], [10.282, 10.797, 9.122], [0.15, 8.799, 5.873], [9.199, 7.814, 9.83], [10.334, 9.657, 3.58], [7.64, 2.67, 2.087], [9.161, 11.176, 6.637], [4.623, 7.374, 3.153], [10.588, 3.177, 10.472], [4.278, 4.48, 3.824], [8.44, 2.733, 5.685], [6.357, 4.361, 5.219], [10.961, 2.118, 2.352], [7.31, 6.406, 7.882], [8.404, 2.036, 10.534], [2.73, 10.185, 6.913], [1.097, 4.453, 2.965], [0.497, 6.277, 4.99], [4.007, 1.03, 5.743], [1.609, 6.567, 7.512], [4.685, 9.755, 4.494], [4.74, 3.208, 7.034], [3.324, 1.03, 0.336], [5.252, 9.59, 0.636], [0.799, 10.915, 1.977], [3.135, 3.612, 10.153], [1.425, 8.211, 3.041], [4.764, 0.607, 3.036], [6.075, 0.747, 0.528], [7.138, 10.366, 5.067], [1.049, 1.475, 10.004], [9.107, 4.979, 1.023]], "Ta": [[6.092, 10.016, 10.15], [1.402, 9.333, 1.093], [5.617, 0.277, 4.839], [7.484, 3.459, 4.106], [4.369, 4.557, 5.793], [4.867, 5.601, 2.502], [8.968, 8.635, 0.232], [5.551, 7.145, 8.063], [10.277, 1.243, 10.039], [8.801, 4.092, 10.644], [4.443, 11.139, 1.383], [10.975, 7.891, 4.173], [10.649, 9.92, 7.358], [7.863, 1.168, 1.052], [2.296, 8.346, 7.292], [10.333, 0.19, 2.787], [2.173, 0.364, 5.697], [8.812, 6.01, 2.692], [0.693, 5.226, 6.593]], "Ti": [[1.265, 3.556, 9.911], [9.036, 6.734, 8.234], [2.676, 0.421, 9.948]]}}, "structure_relaxed_by_dft": {"cubic_cell_side_angstrom": 11.13, "positions_angstrom": {"Nb": [[9.821, 1.844, 6.316], [0.392, 3.016, 3.773], [1.249, 5.895, 1.454], [7.415, 9.943, 6.876], [4.96, 4.031, 10.212], [3.333, 8.601, 3.83], [4.708, 1.465, 7.817]], "O": [[4.525, 10.925, 9.292], [10.238, 1.183, 4.431], [8.956, 8.677, 7.297], [2.876, 1.324, 8.112], [6.86, 5.291, 2.832], [0.822, 9.015, 8.326], [10.112, 5.954, 6.988], [3.798, 8.059, 8.373], [6.521, 1.838, 4.225], [9.768, 2.029, 8.165], [3.155, 9.661, 1.982], [11.012, 3.386, 5.754], [7.231, 10.564, 8.683], [2.816, 7.887, 5.443], [9.188, 4.345, 3.664], [1.755, 1.94, 4.424], [4.999, 4.307, 0.949], [4.704, 6.156, 6.579], [7.772, 10.11, 0.03], [2.045, 9.997, 10.58], [0.882, 4.057, 8.246], [2.492, 4.488, 5.897], [0.988, 4.866, 0.002], [6.033, 0.44, 6.78], [8.318, 0.091, 2.528], [4.864, 5.635, 9.295], [1.326, 7.491, 0.416], [9.093, 7.188, 4.154], [6.154, 8.584, 6.985], [10.677, 6.575, 2.384], [2.105, 10.31, 4.348], [3.099, 5.86, 1.666], [9.258, 5.182, 9.256], [5.373, 2.313, 9.334], [6.91, 4.212, 10.318], [10.528, 9.118, 0.841], [9.775, 0.609, 0.649], [0.429, 0.378, 6.632], [8.109, 7.468, 1.465], [6.138, 8.183, 9.665], [10.159, 10.662, 9.088], [0.164, 8.725, 5.862], [9.183, 7.729, 9.762], [10.33, 9.609, 3.575], [7.629, 2.685, 2.043], [9.102, 11.098, 6.6], [4.58, 7.254, 3.193], [10.522, 3.114, 10.473], [4.197, 4.405, 3.783], [8.376, 2.761, 5.664], [6.306, 4.381, 5.174], [10.884, 2.131, 2.307], [7.247, 6.333, 7.845], [8.322, 1.999, 10.43], [2.755, 10.14, 6.877], [1.115, 4.459, 2.897], [0.534, 6.222, 4.949], [3.999, 1.097, 5.685], [1.627, 6.526, 7.501], [4.667, 9.729, 4.411], [4.742, 3.227, 7.05], [3.272, 1.066, 0.301], [5.208, 9.536, 0.641], [0.81, 10.89, 1.926], [3.091, 3.543, 10.051], [1.462, 8.119, 2.972], [4.744, 0.679, 2.986], [6.001, 0.758, 0.461], [7.115, 10.299, 5.006], [1.018, 1.429, 9.904], [9.119, 5.009, 0.994]], "Ta": [[6.054, 9.983, 10.089], [1.394, 9.278, 1.107], [5.592, 0.295, 4.775], [7.46, 3.475, 4.052], [4.37, 4.534, 5.773], [4.821, 5.49, 2.465], [8.898, 8.593, 0.208], [5.501, 7.079, 8.121], [10.183, 1.201, 9.96], [8.76, 4.054, 10.586], [4.38, 11.099, 1.358], [10.921, 7.81, 4.147], [10.567, 9.847, 7.298], [7.792, 1.146, 1.028], [2.305, 8.315, 7.315], [10.25, 0.197, 2.756], [2.162, 0.394, 5.657], [8.763, 6.009, 2.653], [0.725, 5.17, 6.574]], "Ti": [[1.247, 3.501, 9.856], [8.98, 6.667, 8.164], [2.647, 0.407, 9.85]]}}, "run_times": ["melt and quench on the learned potential PET-MAD-S 1.6 (with VASP's single points, to correct its pressure), 6 runs (100 to 103 atoms): 7,268 to 9,675 s each on 4 vCPUs (AMD EPYC).", "r²SCAN+rVV10 relaxation in VASP, 6 runs (100 to 103 atoms): 613 to 3,112 s each on 16 vCPUs (AMD EPYC, Intel Xeon).", "r²SCAN response to a field in VASP, 4 runs (100 to 103 atoms): 1,430 to 3,523 s each on 16 vCPUs (AMD EPYC, Intel Xeon).", "r²SCAN+rVV10 force constants in VASP, 4 runs (100 to 103 atoms): 705 to 919 s each on 16 vCPUs (AMD EPYC).", "r²SCAN+rVV10 elastic constants in VASP, 6 runs (100 to 103 atoms): 1,039 to 1,982 s each on 16 vCPUs (AMD EPYC, Intel Xeon).", "HSE06 levels in VASP, 4 runs (100 to 103 atoms): 258 to 398 s each on 16 vCPUs (AMD EPYC, Intel Xeon).", "r²SCAN optical spectrum in VASP, 4 runs (100 to 103 atoms): 748 to 1,595 s each on 16 vCPUs (AMD EPYC).", "r²SCAN response to a field in VASP (again, by damped steps, as the Born charges had missed their sum rule) (103 atoms): 4,583 s on 16 vCPUs (AMD EPYC)."]}